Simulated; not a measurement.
{"formula": "Sc6GeAs5", "space_group": "C2/m", "property": "electric field gradients and quadrupole couplings", "method": {"name": "r²SCAN", "program": "dft", "known_error": "In our tests on 74 crystals, 83 quadrupole couplings of various elements lay typically 10% from the measured ones, and within 25% four times in five, though small ones can be far off."}, "notes": ["The gradients are for atoms at rest. Vzz is the tensor's principal value of largest size. A coupling is the size of eQVzz/h, for the isotope's tabulated quadrupole moment Q (Stone, IAEA, INDC(NDS)-0833, 2021). A site's number counts its element's sites in the structure's order."], "caution": "Some of these results are doubtful; see the notes after them.", "structure": {"cell": {"a": 6.712, "b": 11.645, "c": 6.708, "beta": 109.56}, "sites": [["Sc", "4i", 0.2511, 0, 0.7497], ["Sc", "8j", 0.2494, 0.3326, 0.75], ["Ge", "2a", 0, 0, 0], ["As", "2d", 0, 0.5, 0.5], ["As", "4g", 0, 0.3334, 0], ["As", "4h", 0, 0.1667, 0.5]], "relaxed_in": "r²SCAN", "starting_structure": "a calculated one from the Alexandria database"}, "values": {"sites": {"Sc1": {"Vzz_1e21_V_per_m2": -0.38, "asymmetry": 0.05, "isotope": "45Sc", "quadrupole_coupling_size_MHz": 2.05, "highest_NQR_line_MHz": 0.438}, "Sc2": {"Vzz_1e21_V_per_m2": -0.35, "asymmetry": 0.06, "isotope": "45Sc", "quadrupole_coupling_size_MHz": 1.87, "highest_NQR_line_MHz": 0.4}, "Ge": {"Vzz_1e21_V_per_m2": 1.16, "asymmetry": 0.17, "isotope": "73Ge", "quadrupole_coupling_size_MHz": 5.5, "highest_NQR_line_MHz": 0.915}, "As1": {"Vzz_1e21_V_per_m2": 1.49, "asymmetry": 0.0, "Vzz_axis": "at 86° to its shortest bond (to Sc)", "isotope": "75As", "quadrupole_coupling_size_MHz": 11.2, "highest_NQR_line_MHz": 5.6}, "As2": {"Vzz_1e21_V_per_m2": -0.76, "asymmetry": 0.1, "Vzz_axis": "at 53° to its shortest bond (to Sc)", "isotope": "75As", "quadrupole_coupling_size_MHz": 5.7, "highest_NQR_line_MHz": 2.86}, "As3": {"Vzz_1e21_V_per_m2": 0.72, "asymmetry": 0.73, "Vzz_axis": "along c", "isotope": "75As", "quadrupole_coupling_size_MHz": 5.4, "highest_NQR_line_MHz": 2.93}}}, "ground_state": {"method": "r²SCAN", "program": "dft", "energy_above_hull_meV_per_atom": 50, "magnetic_order": "none"}, "notes_on_the_results": {"notes": ["At As1, a coarser mesh of k-points changes the gradient by 8%.", "At As2, a coarser mesh of k-points changes the gradient by 9%.", "At As3, a coarser mesh of k-points changes the gradient by 10%.", "By Löwdin's projections, As1's p orbital along the axis of Vzz holds 1.36 electrons, and the two across it 1.38 each on average; As2's p orbital along the axis of Vzz holds 1.38 electrons, and the two across it 1.37 each on average; As3's p orbital along the axis of Vzz holds 1.37 electrons, and the two across it 1.38 each on average. These counts move charge from anions to cations, so they compare only between sites with like neighbours, and to about 0.03 electron. In our tests an imbalance of under 0.2 electron followed the gradient poorly.", "At Sc1, Sc2 and Ge, a coarser mesh of k-points may change the gradient by up to a quarter, or by 0.04 × 10²¹ V/m² where it is small."]}, "run_times": {"this_property": ["r²SCAN single point with electric field gradients, 2 runs (12 atoms): 15 s (420 k-points) and 31 s (900 k-points) on 16 vCPUs (AMD EPYC).", "r²SCAN single point (12 atoms, 420 k-points): 26 s on 16 vCPUs (AMD EPYC).", "Together these used 19 vCPU-minutes."]}}